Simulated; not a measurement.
{"formula": "CdMnPa2O8", "space_group": "C2", "property": "refractive index and optical absorption", "method": {"name": "r²SCAN by independent particles, moved to HSE06's gap, without excitons, local fields, phonons or spin–orbit coupling", "program": "dft", "known_error": "We have no test on magnets, and in our tests on 54 other crystals with direct gaps over 1.2 eV, it missed the refractive index measured below the gap by 3% on average."}, "notes": ["In a magnet one shift for all transitions is crude, and those within an ion's own shell, which colour many such crystals, are missing. If p, d or f levels of Pa form a band edge, spin–orbit coupling mixes them, which can brighten a weak or forbidden transition, though not one that parity forbids, and can shrink the spread between polarisations. r²SCAN misplaces the f levels of Pa, so the transitions from or to them are unreliable.", "The onsets share the error of HSE06's gap. In our tests on 44 magnetic insulators of 3d metals, HSE06 missed the measured gap, mostly an edge of absorption, by 0.7 eV on average, and was usually too wide.", "The remaining notes are on the crystal's structure and ground state.", "Few compounds of Pa have been made, so a missing competing phase is likelier than usual.", "r²SCAN can choose the wrong magnetic order, or give one to a crystal that really has none."], "caution": "The crystal's structure or ground state is in some doubt; see the notes after the results.", "structure": {"cell": {"a": 6.894, "b": 10.922, "c": 5.23, "beta": 131.01}, "sites": [["Cd", "2a", 0, 0, 0], ["Mn", "2b", 0, 0.6982, 0.5], ["Pa", "2a", 0, 0.4874, 0], ["Pa", "2b", 0, 0.2407, 0.5], ["O", "4c", 0.1857, 0.3913, 0.8663], ["O", "4c", 0.2151, 0.6518, 0.9695], ["O", "4c", 0.2195, 0.8141, 0.555], ["O", "4c", 0.2483, 0.5866, 0.4919]], "relaxed_in": "r²SCAN", "starting_structure": "a calculated one from the Alexandria database"}, "values": {"refractive_index_at_long_wavelengths": 2.35, "electronic_permittivity": 5.53, "refractive_index_at_589_nm": 2.47, "refractive_index_at_589_nm_by_polarisation": {"at 53° from c": 2.43, "along b": 2.44, "at 12° from a": 2.53}, "birefringence_at_long_wavelengths": 0.09, "birefringence_at_589_nm": 0.099, "abbe_number": 15, "onset_of_direct_absorption_at_1_per_μm_eV": 3.14, "onset_above_band_gap_eV": 0.1, "onset_of_direct_absorption_at_10_per_μm_eV": 3.71, "direct_absorption_at_589_nm_per_μm": 0, "efficiency_of_an_ideal_solar_cell_0.5_μm_thick_by_direct_absorption_percent": 3.0}, "ground_state": {"method": "r²SCAN", "program": "dft", "energy_above_hull_meV_per_atom": 106, "magnetic_order": "antiferromagnetic"}, "notes_on_the_results": {"notes": ["Every transition is moved up by 1.18 eV, which makes the least direct gap 3.12 eV, as in HSE06. The band gap in HSE06 is 3.03 eV, and without phonons nothing is absorbed between the two.", "The transition across r²SCAN's least direct gap is weak: its Kane energy 2|p|²/m is 0.09 eV, as a mean over polarisations. The first transition at that point whose mean Kane energy is 1 eV or more lies 2.66 eV higher.", "Some polarisation reaches 1 per μm at 3.12 eV, and at 3.28 eV all of them do, a spread of 0.16 eV. The first polarisation lies at 52° from c and the last along b, 90° apart.", "Up to 10 eV, the mean ε₂, smoothed by 0.1 eV, has a peak of 7.5 at 5.3 eV.", "Sunlight (AM1.5G) offers 1.7 mA/cm² above the band gap of 3.03 eV, of which a film 500 nm thick on a mirror, with no reflection at its front, absorbs 1.2 by direct transitions. With only the radiative loss of a perfect absorber with that gap, a film's efficiency would be 3.0%.", "The remaining notes are on the crystal's structure and ground state.", "The crystal's relaxation began in space group I-4 with 12 atoms in the primitive cell, and didn't keep that symmetry.", "Without a U, the gap in r²SCAN of a compound with moments on an open d shell can be several times too narrow."]}, "run_times": {"this_property": ["HSE06 single point with band energies (24 atoms, 24 k-points, bands at 4 k-points, spin-polarised): 6.3 min on 16 vCPUs (Intel Xeon).", "r²SCAN single point with independent-particle optics, 2 runs (24 atoms, 144 k-points, spin-polarised): 92 s (1 k-point for the optics, 92 empty bands) and 36 min (125 empty bands, k·p interpolation between the k-points) on 16 vCPUs (Intel Xeon).", "Together these used 12 vCPU-hours."]}}